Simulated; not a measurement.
{"material": "amorphous SiO₂/largely crystalline HfO₂ with an oxide layer of 75% Sc and 25% Ba", "family": "dipole layers between amorphous silica and largely crystalline hafnia", "design": {"dopant": "Ba", "codopant": "Sc", "share": 75}, "added_cations_1e14_per_cm2": {"Ba": 1.81, "Sc": 5.44}, "method": "Learned potentials made this structure. NEP89 quenched the two films, and PET-MAD relaxed them, and then, with every mass set to 25 u, melted the middle of the stack at 5000 K, held it at 3200 K for 4.5 ps, cooled it to 1400 K in 9 ps and then to 100 K, and relaxed it. r²SCAN at 500 eV (PAW, Γ point, dipole correction) then relaxed it for up to 12 steps, towards 0.12 eV/Å. Atoms tagged 0 stayed where the potentials put them, and those tagged 2 moved as one body. The undoped stacks' and crystalline oxides' values were calculated beforehand in the DFT code, with the same PAW files. A threshold shift is the vacuum step of a blank, which is the same stack with a layer of HfO₂, less this stack's.", "check_against_measurements": "This method missed its check: for six elements, differences between mean shifts were 0.32 V off, where 0.25 was allowed and predicting no change gives 0.44. That supports a large change's direction, and not its size. The other quantities are unchecked. No measured shift was compared for Ba. Measured with Sc alone, in other stacks: −0.05 V for a whole film of its oxide, with fixed charge taken out (Adachi et al., ECS Transactions 11(4), 157, 2007).", "limits": "There is no silicon channel, gate metal or fixed charge, and the layer was put at the interface by hand. The potentials have no explicit long-range electrostatics. PET-MAD's energies favour large dipoles more than r²SCAN's do, so it probably exaggerates differences between layers. The slab's free faces can set its gap. The melt's height is fixed by an assumed volume for each oxide, which the added thickness mostly repeats.", "note": "This is one small glass. Its step scatters from glass to glass by 0.6 to 1.2 V, depending on the layer, so only the mean of many is a prediction. A state's shares are as the DFT code divides it among the atoms, and another division would give other shares.", "zero_of_the_shifts": "The blank only adds HfO₂ to HfO₂, which should shift nothing, yet its vacuum step lies 0.26 ± 0.05 V from that of the stack with no layer, for an unknown cause. So the zero of these shifts is unsure by about that much, and those from the blank were mostly more negative than the measured ones.", "threshold_shift_of_all_cells_V": {"mean": -0.555, "standard_error": 0.081, "cells": 128, "mean_from_the_stack_with_no_layer": -0.291}, "r2SCAN": {"vacuum_step_hafnia_less_silica_eV": -0.965, "slab_gap_eV": 4.579, "highest_filled_state_shares": {"O": 0.95, "Si": 0.0, "Hf": 0.05, "Sc": 0.0, "Ba": 0.0}, "lowest_empty_state_shares": {"O": 0.41, "Si": 0.0, "Hf": 0.55, "Sc": 0.03, "Ba": 0.0}, "threshold_shift_V": -0.404, "largest_force_left_eV_per_angstrom": 0.101, "dopants": {"Ba": {"effective_coordination_number": 6.51, "oxygen_bond_angstrom": 2.814, "share_of_its_oxygens_on_Si": 0.77, "share_of_its_oxygens_on_Hf": 0.46}, "Sc": {"effective_coordination_number": 5.23, "oxygen_bond_angstrom": 2.102, "share_of_its_oxygens_on_Si": 0.41, "share_of_its_oxygens_on_Hf": 0.5}}, "Si_O_Si_bridges": 41, "oxygens_on_one_Si": 14, "O_O_bonds": 0}, "structure_from_the_learned_potentials": {"cell_angstrom": [10.5, 10.5, 29.0], "elements": "O O Si O O O O Si Si O O Si O O O Si O O Si Si Si O O Si O O O Si O O Si Si O O O O O Si Si O O O Si Si O O Si O O Si O O O O O O O O O Si O Si Si O O O O Si Si O O Si Hf O O O Hf Hf O O O Hf O Hf O Hf Hf O O Hf Hf O O O O Hf O O O O Hf Hf O Hf Hf O O O O O O O O O Hf Hf Hf Hf O O O O O Hf O O Hf O O O O Hf O O O Hf Hf O O O Hf O O O Sc Ba O O O Sc Ba Sc O O Sc O Sc O O Sc O O O", "tags": "1000101110101100011011011111001100111011010100010001010111100101000010001122121211112122222221222112121221121122111212221221111111121222112212211111111111111111111", "positions_angstrom": [[10.136, 3.312, 10.422], [0.514, 7.755, 8.112], [7.578, 5.099, 6.15], [5.448, 2.96, 7.505], [9.878, 1.136, 11.924], [6.96, 9.418, 5.933], [1.257, 2.999, 12.465], [4.566, 4.828, 12.45], [2.752, 0.483, 9.647], [1.35, 4.02, 5.566], [1.177, 0.1, 14.03], [0.034, 3.964, 6.55], [1.527, 1.323, 10.351], [3.341, 8.909, 13.052], [3.249, 5.728, 5.796], [6.077, 6.374, 8.404], [7.47, 6.648, 5.577], [9.846, 5.961, 9.856], [0.454, 2.195, 11.305], [3.808, 7.034, 6.56], [6.409, 3.418, 10.588], [7.711, 4.423, 10.622], [5.039, 7.69, 5.732], [8.214, 9.165, 14.86], [1.58, 6.541, 12.142], [10.141, 8.972, 12.1], [7.142, 2.017, 10.172], [6.266, 7.108, 11.46], [6.71, 7.757, 7.837], [0.316, 5.029, 7.742], [7.85, 0.721, 9.44], [3.962, 8.927, 11.567], [4.504, 6.445, 7.934], [2.979, 3.756, 7.637], [9.613, 9.313, 15.705], [3.637, 10.399, 10.911], [3.638, 5.209, 11.172], [4.164, 3.02, 8.462], [9.331, 4.695, 10.796], [8.246, 7.58, 14.439], [4.05, 3.232, 5.314], [1.955, 6.002, 9.468], [5.555, 2.891, 5.898], [3.136, 0.19, 16.333], [9.461, 0.794, 8.744], [3.743, 1.508, 8.87], [9.966, 0.881, 7.215], [8.107, 10.202, 10.699], [0.534, 10.145, 6.902], [2.902, 4.169, 6.046], [2.411, 9.718, 8.642], [6.009, 6.422, 10.007], [6.595, 4.036, 5.386], [5.521, 6.177, 12.645], [0.008, 2.388, 6.938], [8.232, 10.1, 13.48], [7.804, 7.28, 11.693], [5.54, 8.577, 11.614], [3.266, 7.834, 10.617], [0.559, 6.25, 8.753], [9.084, 4.483, 5.985], [9.074, 10.224, 12.044], [1.488, 8.949, 7.556], [5.046, 3.663, 9.698], [8.576, 0.774, 6.405], [6.12, 1.372, 5.723], [6.996, 5.216, 7.686], [7.029, 0.372, 6.659], [2.588, 6.391, 10.891], [2.605, 8.134, 6.67], [6.599, 0.377, 8.284], [6.583, 7.89, 6.213], [1.866, 2.087, 18.348], [0.463, 4.926, 15.232], [6.595, 5.504, 23.678], [1.676, 0.256, 21.872], [4.588, 3.806, 19.537], [2.787, 9.003, 22.154], [3.283, 0.258, 17.993], [9.453, 3.754, 21.674], [5.625, 5.537, 19.685], [1.876, 5.482, 18.419], [2.197, 9.328, 16.266], [9.723, 3.752, 19.585], [4.153, 2.006, 23.643], [1.834, 8.85, 18.29], [0.2, 0.252, 23.26], [4.206, 0.256, 21.678], [9.401, 2.005, 23.634], [2.79, 2.006, 22.163], [8.037, 5.503, 22.15], [9.4, 5.508, 23.63], [6.596, 8.999, 23.679], [3.111, 3.796, 18.107], [1.344, 2.004, 23.686], [5.451, 0.25, 23.263], [4.203, 3.753, 21.679], [4.336, 0.142, 15.338], [0.361, 2.017, 19.736], [6.922, 3.751, 21.872], [4.573, 0.245, 19.609], [5.45, 7.251, 23.257], [5.649, 8.988, 19.704], [5.451, 3.752, 23.264], [8.039, 2.003, 22.156], [0.388, 5.515, 19.772], [0.348, 8.934, 19.677], [1.673, 3.754, 21.873], [8.353, 5.511, 19.844], [5.99, 3.678, 17.99], [9.45, 7.252, 21.667], [6.923, 0.252, 21.869], [3.085, 5.512, 20.031], [0.619, 3.785, 17.893], [0.29, 0.451, 15.763], [0.198, 3.754, 23.262], [7.103, 9.079, 18.134], [2.787, 5.505, 22.157], [1.342, 5.506, 23.68], [9.454, 0.257, 21.672], [8.316, 9.005, 19.978], [4.201, 7.251, 21.673], [6.596, 2.0, 23.683], [7.074, 1.984, 18.473], [8.334, 1.993, 20.085], [3.071, 1.937, 19.974], [9.73, 0.225, 19.545], [5.622, 2.023, 19.927], [3.536, 4.462, 13.627], [3.13, 7.167, 18.03], [7.014, 9.333, 15.928], [0.198, 7.253, 23.254], [5.915, 0.346, 18.042], [1.67, 7.254, 21.862], [4.153, 9.001, 23.629], [8.037, 9.002, 22.149], [4.595, 7.239, 19.486], [8.535, 3.428, 18.014], [6.921, 7.253, 21.861], [1.345, 9.0, 23.679], [9.649, 7.254, 19.498], [9.402, 9.004, 23.624], [4.151, 5.506, 23.634], [9.678, 1.983, 15.58], [9.693, 3.811, 16.278], [3.347, 1.64, 13.392], [8.544, 7.562, 17.856], [8.413, 0.323, 18.07], [2.16, 1.536, 16.204], [1.311, 8.754, 13.358], [4.969, 7.992, 15.151], [9.39, 7.091, 12.76], [9.721, 5.101, 12.34], [0.615, 7.133, 17.766], [7.162, 5.489, 18.072], [5.624, 3.574, 12.071], [9.726, 6.926, 15.978], [0.361, 7.311, 14.27], [5.924, 7.311, 17.789], [1.201, 4.883, 13.413], [0.669, 0.258, 17.931], [3.076, 9.026, 19.937], [8.453, 5.424, 16.388]]}, "structure_after_r2SCAN": {"cell_angstrom": [10.5, 10.5, 29.0], "elements": "O O Si O O O O Si Si O O Si O O O Si O O Si Si Si O O Si O O O Si O O Si Si O O O O O Si Si O O O Si Si O O Si O O Si O O O O O O O O O Si O Si Si O O O O Si Si O O Si Hf O O O Hf Hf O O O Hf O Hf O Hf Hf O O Hf Hf O O O O Hf O O O O Hf Hf O Hf Hf O O O O O O O O O Hf Hf Hf Hf O O O O O Hf O O Hf O O O O Hf O O O Hf Hf O O O Hf O O O Sc Ba O O O Sc Ba Sc O O Sc O Sc O O Sc O O O", "tags": "1000101110101100011011011111001100111011010100010001010111100101000010001122121211112122222221222112121221121122111212221221111111121222112212211111111111111111111", "positions_angstrom": [[10.248, 3.27, 10.331], [0.514, 7.755, 8.112], [7.578, 5.099, 6.15], [5.448, 2.96, 7.505], [9.96, 1.161, 11.869], [6.96, 9.418, 5.933], [1.415, 3.044, 12.369], [4.694, 4.951, 12.359], [2.796, 0.456, 9.64], [1.35, 4.02, 5.566], [1.51, 0.057, 13.691], [0.034, 3.964, 6.55], [1.592, 1.282, 10.345], [3.564, 8.636, 12.858], [3.249, 5.728, 5.796], [6.077, 6.374, 8.404], [7.47, 6.648, 5.577], [9.92, 5.95, 9.903], [0.566, 2.199, 11.279], [3.808, 7.034, 6.56], [6.468, 3.406, 10.557], [7.807, 4.361, 10.552], [5.039, 7.69, 5.732], [8.556, 8.978, 14.589], [1.632, 6.647, 11.801], [10.371, 8.99, 11.902], [7.15, 1.967, 10.202], [6.452, 7.145, 11.352], [6.71, 7.757, 7.837], [0.316, 5.029, 7.742], [7.868, 0.701, 9.429], [4.156, 8.873, 11.392], [4.504, 6.445, 7.934], [2.979, 3.756, 7.637], [10.024, 9.159, 15.312], [3.726, 10.368, 10.868], [3.745, 5.27, 11.08], [4.164, 3.02, 8.462], [9.419, 4.605, 10.764], [8.63, 7.421, 14.132], [4.05, 3.232, 5.314], [2.045, 6.003, 9.278], [5.555, 2.891, 5.898], [3.525, 0.021, 15.9], [9.461, 0.794, 8.744], [3.743, 1.508, 8.87], [9.966, 0.881, 7.215], [8.201, 10.158, 10.632], [0.534, 10.145, 6.902], [2.902, 4.169, 6.046], [2.411, 9.718, 8.642], [6.081, 6.344, 9.991], [6.595, 4.036, 5.386], [5.683, 6.266, 12.558], [0.008, 2.388, 6.938], [8.418, 9.996, 13.304], [7.996, 7.282, 11.5], [5.751, 8.625, 11.401], [3.507, 7.829, 10.35], [0.559, 6.25, 8.753], [9.084, 4.483, 5.985], [9.255, 10.196, 11.902], [1.488, 8.949, 7.556], [5.075, 3.62, 9.7], [8.576, 0.774, 6.405], [6.12, 1.372, 5.723], [6.996, 5.216, 7.686], [7.029, 0.372, 6.659], [2.736, 6.444, 10.652], [2.605, 8.134, 6.67], [6.599, 0.377, 8.284], [6.583, 7.89, 6.213], [2.321, 1.892, 17.953], [0.904, 4.894, 15.158], [7.096, 5.294, 23.249], [2.178, 0.046, 21.443], [5.047, 3.591, 19.1], [3.288, 8.793, 21.725], [3.725, 0.036, 17.552], [9.954, 3.544, 21.244], [6.09, 5.315, 19.291], [2.326, 5.274, 17.939], [2.608, 9.144, 15.811], [10.204, 3.545, 19.178], [4.654, 1.796, 23.213], [2.29, 8.653, 17.869], [0.702, 0.042, 22.83], [4.708, 0.046, 21.249], [9.903, 1.795, 23.204], [3.291, 1.796, 21.734], [8.538, 5.293, 21.721], [9.901, 5.298, 23.2], [7.098, 8.789, 23.249], [3.568, 3.584, 17.663], [1.845, 1.794, 23.257], [5.953, 0.04, 22.834], [4.705, 3.543, 21.25], [4.712, 0.036, 14.891], [0.845, 1.805, 19.352], [7.424, 3.541, 21.442], [5.032, 0.037, 19.179], [5.952, 7.041, 22.827], [6.104, 8.773, 19.314], [5.952, 3.542, 22.835], [8.54, 1.793, 21.727], [0.876, 5.309, 19.328], [0.83, 8.742, 19.269], [2.175, 3.544, 21.444], [8.841, 5.307, 19.442], [6.44, 3.467, 17.565], [9.952, 7.042, 21.238], [7.424, 0.042, 21.44], [3.551, 5.319, 19.564], [1.063, 3.545, 17.504], [0.624, 0.332, 15.428], [0.7, 3.544, 22.832], [7.554, 8.858, 17.783], [3.288, 5.295, 21.727], [1.844, 5.296, 23.251], [9.956, 0.047, 21.242], [8.804, 8.805, 19.567], [4.702, 7.041, 21.243], [7.097, 1.79, 23.253], [7.53, 1.775, 18.062], [8.817, 1.776, 19.657], [3.565, 1.733, 19.541], [10.196, 0.025, 19.131], [6.101, 1.82, 19.51], [3.66, 4.67, 13.553], [3.596, 6.978, 17.556], [7.384, 9.098, 15.675], [0.7, 7.043, 22.824], [6.37, 0.136, 17.649], [2.171, 7.044, 21.432], [4.655, 8.791, 23.2], [8.538, 8.792, 21.719], [5.042, 7.017, 19.062], [8.979, 3.24, 17.635], [7.422, 7.043, 21.432], [1.846, 8.79, 23.249], [10.141, 7.048, 19.091], [9.904, 8.794, 23.195], [4.653, 5.296, 23.205], [10.008, 1.836, 15.204], [10.062, 3.643, 15.924], [3.596, 1.752, 13.189], [8.995, 7.342, 17.472], [8.882, 0.116, 17.648], [2.548, 1.371, 15.82], [1.571, 8.661, 13.167], [5.221, 7.807, 14.942], [9.692, 7.037, 12.386], [9.847, 5.002, 12.286], [1.064, 6.962, 17.374], [7.598, 5.28, 17.699], [5.712, 3.657, 12.038], [10.101, 6.708, 15.659], [0.695, 7.055, 13.95], [6.376, 7.079, 17.423], [1.454, 5.027, 13.28], [1.116, 0.064, 17.53], [3.548, 8.813, 19.5], [8.805, 5.213, 15.996]]}, "run_times": ["melt and quench of 2 cells with the learned potential PET-MAD, 64 runs (163 atoms): 2,089 to 5,390 s each on 4 vCPUs (AMD EPYC, Intel Xeon).", "r²SCAN relaxation, 128 runs (163 atoms): 116 to 1,160 s each on 16 vCPUs (AMD EPYC, Intel Xeon).", "HSE06 single point, 4 runs (163 atoms): 442 to 1,558 s each on 16 vCPUs (AMD EPYC, Intel Xeon)."]}